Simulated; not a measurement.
{"material": "amorphous Ni₅₀Ti₂₈B₂₂", "nominal_atomic_percent": {"B": 22.0, "Ni": 50.0, "Ti": 28.0}, "how_its_cells_were_made": "The learned potential PET-MAD-S 1.6 cooled 6 melts of about 100 atoms (starting temperature 2700 to 3000 K) at 75 to 83 K/ps, with its pressure corrected to DFT's, to 45% of their starting temperature, and then to 300 K in a few ps. VASP, in r²SCAN at one k-point, without spin, then relaxed each glass's atoms and volume at 0 K. So fast a quench leaves more disorder than a real glass has, and the composition may really crystallise or unmix.", "cell": "Number 3 of 5. One cell's values scatter about the glass's.", "atoms_in_the_cell": {"B": 22, "Ni": 50, "Ti": 28}, "structure": {"method": "A learned potential's quench, relaxed in r²SCAN by VASP.", "cubic_cell_side_angstrom": 10.322, "positions_angstrom": {"B": [[1.94, 5.95, 7.97], [9.45, 7.84, 0.36], [7.9, 0.95, 2.08], [3.62, 5.75, 3.11], [7.78, 9.51, 7.5], [3.54, 10.05, 1.25], [0.53, 10.09, 8.78], [8.31, 4.89, 3.18], [9.59, 7.42, 5.87], [7.31, 10.06, 9.27], [8.64, 2.37, 1.42], [3.82, 5.62, 1.37], [6.84, 7.08, 1.14], [0.98, 0.84, 3.71], [3.11, 3.78, 3.66], [5.72, 3.18, 3.74], [7.15, 4.36, 6.83], [0.66, 2.8, 0.72], [9.96, 3.03, 7.88], [5.79, 9.34, 3.57], [4.46, 7.78, 6.92], [7.38, 10.22, 3.62]], "Ni": [[1.52, 2.8, 4.31], [0.07, 2.11, 2.5], [5.35, 10.06, 10.19], [3.68, 8.24, 10.1], [4.18, 9.51, 8.01], [9.97, 8.36, 2.23], [9.54, 4.19, 1.75], [2.51, 0.06, 9.87], [9.02, 9.03, 9.13], [1.15, 7.02, 6.18], [7.13, 8.12, 3.01], [3.16, 8.81, 5.89], [4.89, 7.4, 4.16], [6.29, 0.59, 7.81], [7.95, 6.92, 9.78], [0.34, 6.35, 0.9], [1.44, 9.96, 2.09], [4.08, 2.11, 4.13], [8.81, 5.54, 6.16], [2.56, 7.3, 4.16], [0.9, 8.53, 10.21], [4.42, 3.68, 2.15], [8.52, 6.44, 1.84], [2.02, 5.14, 4.56], [4.62, 4.68, 4.65], [7.85, 6.51, 4.35], [2.87, 4.23, 8.24], [8.08, 0.57, 5.83], [9.26, 2.86, 9.88], [4.23, 6.43, 8.42], [6.99, 3.32, 2.21], [3.34, 6.03, 6.36], [8.57, 3.03, 6.34], [10.0, 9.26, 6.93], [8.6, 8.74, 4.79], [4.27, 1.75, 0.49], [5.35, 6.33, 0.18], [2.31, 0.72, 5.14], [9.42, 0.09, 3.28], [5.08, 4.21, 7.19], [1.98, 0.28, 7.37], [6.87, 3.05, 8.41], [2.57, 6.06, 10.11], [7.1, 4.28, 4.72], [2.64, 3.53, 0.23], [7.93, 7.64, 7.0], [8.78, 4.6, 8.28], [6.61, 5.59, 8.4], [4.3, 0.73, 6.2], [9.88, 4.08, 4.32]], "Ti": [[2.13, 8.27, 8.13], [6.88, 1.67, 0.08], [6.0, 9.28, 5.82], [8.83, 1.12, 8.2], [6.01, 6.32, 6.14], [5.59, 0.97, 2.51], [10.24, 6.41, 3.75], [6.06, 8.14, 8.7], [4.26, 1.69, 8.47], [1.63, 4.58, 2.11], [0.62, 4.65, 9.57], [9.95, 0.53, 0.55], [4.98, 8.28, 1.71], [3.11, 3.1, 6.17], [10.02, 6.83, 8.27], [0.19, 1.51, 5.96], [7.64, 4.65, 0.22], [0.77, 9.03, 4.66], [0.68, 4.51, 6.6], [2.23, 7.59, 1.89], [3.58, 9.74, 3.63], [8.32, 2.25, 3.96], [6.04, 5.63, 2.72], [4.88, 4.13, 9.82], [7.65, 9.25, 1.06], [2.48, 1.79, 2.04], [6.1, 2.28, 5.96], [1.34, 2.02, 8.89]]}}, "density": {"method": "The volume that VASP's r²SCAN gave after the learned potential's quench.", "known_error": "Against 31 measured amorphous metals it was 3% high on average, and its root-mean-square error in a change was 9%.", "g_per_cm3": 6.81}, "resistivity": {"method": "Calculated by the Kubo–Greenwood formula, in r²SCAN without spin, by our plane-wave PAW DFT code, at 500 eV on a shifted 3×3×3 mesh. The formula's delta function is broadened to a half-width of 0.1 eV at 1/e of its height. The conductivity is averaged over the axes. The structure is VASP's relaxed one, with no thermal motion, so the temperature enters only by the Fermi function. Spin–orbit coupling, localisation beyond the cell, and a real sample's impurities, voids and surfaces are left out.", "known_error": "It narrowly missed our bar on 93 measured amorphous metals with under 40% of Mn, Fe and Co. It was about 10% low on average, and the root-mean-square error of the logarithm was 26% (32% among films), against 53% for one constant. By a split made afterwards, the 71 that are based on transition metals give 21% against 28%, with 83% of clearly different pairs in the right order, where our bar is 85%. All ten that measure over 300 µΩ cm came out at 0.4 to 0.7 of that. Only one of the 93 held nitrogen, and none was a boride or phosphide of an early transition metal.", "at_300_k_microohm_cm": 191.0, "at_other_broadenings_microohm_cm": {"0.05 eV": 189.0, "0.2 eV": 194.0, "0.4 eV": 187.0}, "notes_on_the_results": {"cautions": ["Among the checked alloys that were calculated at 100 to 200 µΩ cm, one constant did as well as this method (22%), so a small difference from another such alloy may not be real."]}}, "density_of_states": {"method": "Our sums over the same levels, in r²SCAN without spin, by our plane-wave PAW DFT code, each broadened by exp(−x²/s²) with s = 0.15 eV, and counting both spins.", "known_error": "It wasn't checked against measurements. A measured Sommerfeld coefficient is larger than the bare one, by the electrons' coupling to vibrations and spins.", "at_the_fermi_level_per_ev_and_atom": 0.65}, "run_times": ["r²SCAN ground state and Kubo–Greenwood sums in our DFT code (100 atoms): 164 s on 16 vCPUs (AMD EPYC)."]}